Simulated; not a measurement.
{"formula": "Cs4SnO4", "space_group": "P2_1/c", "property": "band gap", "method": {"name": "HSE06, without phonons or spin–orbit coupling, but for the values that name the coupling", "program": "dft", "known_error": "In our tests on crystals other than halides to which it gave 4 to 6 eV, HSE06 missed 14 measured band gaps by 0.4 eV on average, nearly always too narrow, and 28 edges of absorption by as much, either way."}, "notes": ["The change that spin–orbit coupling makes to the gap is from HSE06 made self-consistent with it."], "structure": {"cell": {"a": 11.756, "b": 7.211, "c": 11.526, "beta": 111.82}, "sites": [["Cs", "4e", 0.068, 0.078, 0.2108], ["Cs", "4e", 0.1549, 0.6171, 0.0744], ["Cs", "4e", 0.3753, 0.6722, 0.8933], ["Cs", "4e", 0.4184, 0.1767, 0.7869], ["Sn", "4e", 0.2387, 0.1208, 0.9885], ["O", "4e", 0.0812, 0.2251, 0.9802], ["O", "4e", 0.2068, 0.5171, 0.3315], ["O", "4e", 0.3166, 0.5368, 0.6379], ["O", "4e", 0.3508, 0.1692, 0.5005]], "relaxed_in": "r²SCAN+rVV10", "starting_structure": "a measured one from the Crystallography Open Database"}, "values": {"band_gap_eV": 4.11, "gap_type": "direct", "valence_top_at": "Γ", "conduction_bottom_at": "Γ", "least_direct_gap_eV": 4.11, "band_gap_with_spin_orbit_eV": 4.11, "least_direct_gap_with_spin_orbit_eV": 4.11}, "ground_state": {"method": "r²SCAN+rVV10", "program": "dft", "energy_above_hull_meV_per_atom": 0, "band_gap_eV": 3.18, "band_gap_with_spin_orbit_eV": 3.18, "magnetic_order": "none"}, "notes_on_the_results": {"notes": ["The remaining notes are on the crystal's structure and ground state.", "An estimate puts this formula's other structure higher. It rests on a stored DFT result in the DFT code's r²SCAN, shifted by a fit to the scale of the DFT code's r²SCAN+rVV10. Only the shift depends on a structure that a learned potential relaxed."]}, "run_times": {"this_property": ["HSE06 single point with band energies, 2 runs (36 atoms, 9 k-points): 27 s (bands at 1 k-point) and 33 s (bands at 7 k-points) on 32 vCPUs (AMD EPYC).", "HSE06+SOC single point with band energies (36 atoms, 9 k-points, bands at 1 k-point): 2.2 min on 32 vCPUs (AMD EPYC).", "Together these used 1.7 vCPU-hours."]}}